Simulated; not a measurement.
{"formula": "RbTlCa2F6", "space_group": "Fm-3m", "property": "spin–orbit splittings at the band edges", "method": {"name": "r²SCAN with spin–orbit coupling", "program": "dft", "known_error": "In our tests on 11 semiconductors with no atom heavier than tellurium, r²SCAN's split-off energies were typically 5% under the measured ones (in Carrier and Wei, arXiv:cond-mat/0403409), while its gaps are usually too narrow, and its spin splittings have had only one test against measurement (Sakano et al., arXiv:1205.3005)."}, "notes": ["The bands, and so the gap, were made self-consistent with spin–orbit coupling, with no atom moved.", "The crystal has an inversion, which with time reversal keeps every level twofold, so no band's spins are split.", "The remaining notes are on the crystal's structure and ground state.", "Without spin–orbit coupling, the gap in r²SCAN of a halide of Tl or Pb is typically about 10% too narrow.", "With spin–orbit coupling a gap in r²SCAN is usually too narrow, so it needn't be nearer the real one than the gap without."], "structure": {"cell": {"a": 8.892}, "sites": [["Rb", "4a", 0, 0, 0], ["Tl", "4b", 0.5, 0.5, 0.5], ["Ca", "8c", 0.25, 0.25, 0.25], ["F", "24d", 0, 0.25, 0.25]], "relaxed_in": "r²SCAN", "starting_structure": "a calculated one, made by putting other elements into a structure from the Materials Project or the Crystallography Open Database and relaxing it with the learned potential PET-OMat"}, "values": {"r²SCAN_gap_without_the_coupling_eV": 5.88, "r²SCAN_gap_with_the_coupling_eV": 5.39, "valence_top_at": "X", "conduction_bottom_at": "X", "valence_spin_splitting_meV": 0, "valence_spin_splitting_coefficient_α_eV_Å": 0, "conduction_spin_splitting_meV": 0, "conduction_spin_splitting_coefficient_α_eV_Å": 0}, "ground_state": {"method": "r²SCAN", "program": "dft", "energy_above_hull_meV_per_atom": 21, "magnetic_order": "none"}, "notes_on_the_results": {"notes": ["Without the coupling, the conduction edge at L has three levels within 1.16 eV. With it, the second pair of levels there lies 1.37 eV higher than the first, and the third 1.95 eV higher. The closest fit to one threefold level has a split-off energy of 1.28 eV. That doesn't count as a value, since levels so far apart may be unrelated, and fit by chance.", "Without the coupling, the valence edge isn't a threefold level that lies clear of the other bands, so it gets no split-off energy."]}, "run_times": {"this_property": ["r²SCAN+SOC single point with band energies (10 atoms, 4×4×4 k-mesh, with a search for the band edges over many further k-points): 5 s on 16 vCPUs (Intel Xeon)."]}}